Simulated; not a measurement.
{"material": "amorphous SiO₂/largely crystalline HfO₂ with an oxide layer of 50% Sn and 50% Ti, at 10.9×10¹⁴ cations/cm²", "family": "thinner and thicker dipole layers between amorphous silica and largely crystalline hafnia", "design": {"dopant": "Ti", "codopant": "Sn", "share": 50, "cations": 12}, "added_cations_1e14_per_cm2": {"Sn": 5.44, "Ti": 5.44}, "method": "Learned potentials made this structure. NEP89 quenched the two films, and PET-MAD relaxed them, and then, with every mass set to 25 u, melted the middle of the stack at 5000 K, held it at 3200 K for 4.5 ps, cooled it to 1400 K in 9 ps and then to 100 K, and relaxed it. r²SCAN at 500 eV (PAW, Γ point, dipole correction) then relaxed it for up to 12 steps, towards 0.12 eV/Å. Atoms tagged 0 stayed where the potentials put them, and those tagged 2 moved as one body. The undoped stacks' and crystalline oxides' values were calculated beforehand in the DFT code, with the same PAW files. A threshold shift is the vacuum step of a blank, which is the same stack with a layer of HfO₂, less this stack's. The blank's layer has as many cations as this one. What HSE06 adds to the blank is taken from a blank with eight. No cell was tested for whether bonds still join the silica to the hafnia.", "check_against_measurements": "At this dose the method failed its check. With La, Al and Y, mean shifts from the blank were 0.37 V off, where predicting no shift gives 0.29, though the three came out in the measured order. From the stack with no layer, which wasn't the check's zero, they were 0.20 V off. The measured values were interpolated or scaled from other doses, and the other elements and quantities are unchecked at this one. No measured shift was compared for Sn. Measured with Ti alone, in other stacks: about +0.25 V for 1 nm of its oxide (Maeng et al., Applied Physics Letters 96, 082905, 2010).", "limits": "There is no silicon channel, gate metal or fixed charge, and the layer was put at the interface by hand. The potentials have no explicit long-range electrostatics. PET-MAD's energies favour large dipoles more than r²SCAN's do, so it probably exaggerates differences between layers. The slab's free faces can set its gap. The melt's height is fixed by an assumed volume for each oxide, which the added thickness mostly repeats.", "note": "This is one small glass. Its step scatters from glass to glass by 0.6 to 1.2 V, depending on the layer, so only the mean of many is a prediction. A state's shares are as the DFT code divides it among the atoms, and another division would give other shares.", "zero_of_the_shifts": "The blank only adds HfO₂ to HfO₂, which should shift nothing, yet its vacuum step lies 0.41 ± 0.05 V from that of the stack with no layer, for an unknown cause. So the zero of these shifts is unsure by about that much, and those from the blank were mostly more negative than the measured ones. This layer's mean shift is negative from the blank and positive from the stack with no layer, so the calculation doesn't show which way it moves a threshold.", "threshold_shift_of_all_cells_V": {"mean": -0.137, "standard_error": 0.065, "cells": 120, "mean_from_the_stack_with_no_layer": 0.294}, "left_out_of_the_mean_because": "the gap was under 0.2 eV", "r2SCAN": {"vacuum_step_hafnia_less_silica_eV": -2.704, "slab_gap_eV": 0.043, "highest_filled_state_shares": {"O": 0.94, "Si": 0.05, "Hf": 0.0, "Ti": 0.01, "Sn": 0.01}, "lowest_empty_state_shares": {"O": 0.48, "Si": 0.02, "Hf": 0.01, "Ti": 0.23, "Sn": 0.27}, "threshold_shift_V": 0.759, "largest_force_left_eV_per_angstrom": 1.024, "dopants": {"Sn": {"effective_coordination_number": 4.84, "oxygen_bond_angstrom": 2.041, "share_of_its_oxygens_on_Si": 0.38, "share_of_its_oxygens_on_Hf": 0.17}, "Ti": {"effective_coordination_number": 4.18, "oxygen_bond_angstrom": 1.876, "share_of_its_oxygens_on_Si": 0.12, "share_of_its_oxygens_on_Hf": 0.33}}, "Si_O_Si_bridges": 42, "oxygens_on_one_Si": 12, "O_O_bonds": 0}, "structure_from_the_learned_potentials": {"cell_angstrom": [10.5, 10.5, 30.0], "elements": "O O O O O Si Si O O O O O O O Si O O Si O O O Si Si Si Si O O Si O O O Si O Si O O O O O O O Si O O O Si O Si O O Si Si O O Si O Si O O Si Si O O O Si O Si O O Si O Si Hf Hf Hf Hf Hf O O O O Hf O O Hf O Hf Hf Hf O O O O Hf O Hf O O O O O O O O O O O O O O O Hf Hf O Hf O Hf O O O Hf O Hf O O O O Hf O Hf O Hf Hf Hf O O O O O O O O O Hf O O Ti O O O O O O Ti O Sn O Ti Ti O O O Sn O Sn O Sn O O O O O O Ti Sn Ti O O O Sn", "tags": "111011110011111000011110100010110000011011011000010000010010110001100001212121212122212122111222111222212211211212212212111122111111212212212211111111111111111111111111111111111111", "positions_angstrom": [[2.435, 0.022, 9.953], [5.53, 10.322, 11.021], [2.101, 4.532, 9.84], [6.349, 4.383, 5.566], [6.056, 1.999, 12.364], [5.376, 0.534, 12.484], [0.123, 4.795, 13.525], [4.625, 3.165, 17.155], [3.03, 7.819, 5.918], [0.044, 4.913, 8.296], [10.024, 0.355, 9.675], [7.473, 4.178, 11.957], [7.6, 8.889, 11.44], [6.553, 6.393, 9.055], [7.867, 5.64, 12.525], [4.617, 9.996, 6.086], [5.6, 1.878, 5.572], [1.66, 4.864, 8.352], [2.139, 3.711, 7.32], [9.116, 5.542, 13.653], [8.576, 6.519, 11.36], [7.152, 2.688, 11.363], [2.503, 9.099, 9.259], [7.954, 4.515, 5.83], [6.272, 8.983, 10.53], [3.749, 8.804, 8.267], [10.024, 2.492, 7.252], [2.183, 3.877, 5.699], [6.558, 2.756, 9.846], [4.959, 3.397, 7.645], [5.98, 10.131, 13.682], [9.83, 1.703, 10.531], [3.728, 3.622, 5.269], [8.817, 10.15, 5.966], [9.662, 0.844, 5.234], [1.021, 2.878, 5.104], [1.15, 9.013, 8.264], [3.456, 5.799, 11.601], [6.771, 9.05, 8.994], [2.187, 6.271, 7.757], [0.701, 1.856, 11.359], [2.289, 4.677, 11.442], [5.723, 0.973, 8.044], [9.64, 8.349, 9.754], [2.636, 8.019, 10.508], [6.803, 7.678, 8.117], [1.872, 5.429, 5.291], [10.202, 9.527, 8.748], [5.679, 7.827, 6.948], [2.819, 3.32, 12.098], [5.149, 3.364, 6.017], [10.038, 2.383, 5.624], [9.385, 9.998, 7.467], [8.171, 4.303, 7.445], [5.798, 0.552, 6.462], [4.013, 2.219, 9.785], [9.48, 3.697, 8.193], [8.848, 3.365, 5.084], [8.475, 1.705, 11.467], [4.233, 8.568, 6.753], [8.988, 8.082, 11.212], [9.439, 3.025, 9.644], [7.244, 10.468, 6.083], [8.555, 5.945, 5.313], [9.135, 7.288, 6.033], [1.211, 5.174, 14.654], [5.299, 2.338, 8.864], [8.223, 7.359, 7.392], [0.26, 7.228, 6.21], [1.817, 6.752, 6.246], [8.934, 8.699, 5.231], [3.827, 7.35, 11.395], [0.95, 1.344, 24.48], [5.043, 4.873, 20.717], [3.545, 3.095, 23.395], [10.472, 8.299, 20.729], [8.793, 6.594, 23.372], [3.776, 3.086, 21.254], [2.428, 4.843, 23.1], [6.328, 6.522, 20.951], [7.673, 4.845, 23.087], [2.403, 3.025, 19.616], [4.915, 3.099, 24.869], [7.358, 10.089, 24.905], [6.21, 1.343, 24.491], [1.086, 10.078, 21.149], [3.546, 6.596, 23.392], [7.775, 3.094, 19.448], [8.791, 10.094, 23.371], [2.102, 3.092, 24.916], [3.475, 4.816, 19.356], [1.095, 6.42, 20.484], [1.955, 6.334, 17.372], [6.21, 4.844, 24.489], [10.16, 3.094, 24.847], [0.954, 4.842, 24.482], [8.908, 4.913, 19.337], [4.546, 10.155, 17.365], [8.911, 1.277, 19.358], [4.955, 1.351, 22.91], [4.955, 8.345, 22.908], [7.359, 6.594, 24.903], [2.1, 6.595, 24.909], [3.812, 10.127, 21.28], [7.674, 8.344, 23.084], [10.202, 1.348, 22.89], [9.036, 3.076, 21.174], [1.106, 3.09, 21.14], [10.203, 8.348, 22.892], [0.328, 2.607, 16.377], [8.99, 8.364, 19.36], [6.211, 8.342, 24.487], [7.774, 6.626, 19.505], [7.358, 3.096, 24.905], [0.954, 8.345, 24.48], [3.822, 6.676, 21.184], [3.543, 10.098, 23.392], [4.914, 10.098, 24.864], [9.072, 10.071, 21.224], [2.099, 10.095, 24.913], [2.481, 10.153, 19.697], [9.124, 6.597, 21.238], [5.176, 1.41, 20.778], [6.335, 10.196, 20.868], [10.161, 6.596, 24.846], [4.914, 6.596, 24.868], [3.777, 1.405, 19.284], [5.149, 8.331, 20.842], [1.369, 8.537, 19.178], [2.662, 6.807, 19.096], [3.21, 8.396, 15.319], [10.404, 4.794, 20.73], [8.791, 3.095, 23.372], [10.367, 1.292, 20.791], [2.427, 1.347, 23.097], [10.202, 4.843, 22.894], [6.275, 3.146, 20.912], [2.429, 8.348, 23.099], [4.953, 4.849, 22.909], [1.278, 1.271, 19.259], [10.158, 10.1, 24.846], [7.674, 1.344, 23.094], [5.857, 8.24, 15.656], [7.777, 10.065, 19.406], [0.954, 0.05, 14.351], [0.553, 7.877, 14.98], [8.182, 6.447, 15.889], [6.302, 1.239, 15.951], [6.417, 8.332, 19.241], [10.197, 3.224, 13.6], [4.117, 5.858, 15.22], [9.59, 5.424, 16.414], [6.604, 6.41, 13.264], [9.998, 3.921, 17.352], [5.245, 7.731, 10.71], [10.353, 1.682, 14.735], [4.104, 7.793, 12.961], [5.301, 1.432, 17.357], [5.156, 7.084, 14.29], [8.402, 3.165, 17.535], [7.668, 6.912, 17.503], [9.944, 8.587, 12.443], [2.146, 6.713, 15.468], [0.846, 5.13, 12.097], [5.294, 5.035, 17.058], [3.87, 8.552, 19.261], [3.086, 10.38, 14.873], [6.395, 1.474, 18.933], [6.705, 5.362, 15.706], [3.727, 0.644, 12.676], [0.75, 4.054, 18.84], [4.662, 6.785, 17.789], [8.944, 0.266, 14.732], [5.46, 8.563, 17.546], [2.691, 1.594, 11.106], [10.033, 9.03, 14.2], [8.423, 8.292, 15.011], [6.307, 4.806, 18.936], [7.178, 9.691, 17.396], [7.143, 9.962, 15.33]]}, "structure_after_r2SCAN": {"cell_angstrom": [10.5, 10.5, 30.0], "elements": "O O O O O Si Si O O O O O O O Si O O Si O O O Si Si Si Si O O Si O O O Si O Si O O O O O O O Si O O O Si O Si O O Si Si O O Si O Si O O Si Si O O O Si O Si O O Si O Si Hf Hf Hf Hf Hf O O O O Hf O O Hf O Hf Hf Hf O O O O Hf O Hf O O O O O O O O O O O O O O O Hf Hf O Hf O Hf O O O Hf O Hf O O O O Hf O Hf O Hf Hf Hf O O O O O O O O O Hf O O Ti O O O O O O Ti O Sn O Ti Ti O O O Sn O Sn O Sn O O O O O O Ti Sn Ti O O O Sn", "tags": "111011110011111000011110100010110000011011011000010000010010110001100001212121212122212122111222111222212211211212212212111122111111212212212211111111111111111111111111111111111111", "positions_angstrom": [[2.446, 0.102, 9.896], [5.688, 10.436, 10.861], [2.215, 4.528, 9.806], [6.349, 4.383, 5.566], [6.03, 2.068, 12.29], [5.436, 0.572, 12.304], [0.059, 4.864, 13.267], [4.782, 3.097, 16.36], [3.03, 7.819, 5.918], [0.044, 4.913, 8.296], [10.126, 0.33, 9.714], [7.562, 4.117, 11.789], [7.569, 8.726, 11.342], [6.536, 6.633, 9.274], [7.939, 5.614, 12.149], [4.617, 9.996, 6.086], [5.6, 1.878, 5.572], [1.66, 4.864, 8.352], [2.139, 3.711, 7.32], [9.092, 5.702, 13.377], [8.741, 6.392, 11.008], [7.163, 2.65, 11.261], [2.488, 9.153, 9.208], [7.954, 4.515, 5.83], [6.244, 8.955, 10.416], [3.749, 8.804, 8.267], [10.024, 2.492, 7.252], [2.183, 3.877, 5.699], [6.626, 2.744, 9.746], [4.959, 3.397, 7.645], [5.911, 10.08, 13.486], [9.815, 1.642, 10.562], [3.728, 3.622, 5.269], [8.817, 10.15, 5.966], [9.662, 0.844, 5.234], [1.021, 2.878, 5.104], [1.15, 9.013, 8.264], [3.388, 5.933, 11.702], [6.732, 9.139, 8.896], [2.187, 6.271, 7.757], [0.619, 1.612, 11.643], [2.279, 4.754, 11.392], [5.723, 0.973, 8.044], [9.573, 8.306, 9.554], [2.45, 8.113, 10.509], [6.803, 7.678, 8.117], [1.872, 5.429, 5.291], [10.202, 9.527, 8.748], [5.679, 7.827, 6.948], [2.682, 3.345, 12.08], [5.149, 3.364, 6.017], [10.038, 2.383, 5.624], [9.385, 9.998, 7.467], [8.171, 4.303, 7.445], [5.798, 0.552, 6.462], [4.11, 2.249, 9.886], [9.48, 3.697, 8.193], [8.848, 3.365, 5.084], [8.426, 1.6, 11.411], [4.233, 8.568, 6.753], [8.959, 7.99, 10.978], [9.588, 2.99, 9.677], [7.244, 10.468, 6.083], [8.555, 5.945, 5.313], [9.135, 7.288, 6.033], [1.236, 5.074, 14.348], [5.321, 2.337, 8.831], [8.223, 7.359, 7.392], [0.26, 7.228, 6.21], [1.817, 6.752, 6.246], [8.934, 8.699, 5.231], [3.613, 7.536, 11.468], [0.849, 1.383, 23.794], [4.983, 4.878, 20.043], [3.443, 3.133, 22.709], [10.361, 8.342, 20.061], [8.692, 6.633, 22.686], [3.695, 3.117, 20.574], [2.327, 4.882, 22.414], [6.206, 6.564, 20.292], [7.572, 4.884, 22.402], [2.321, 3.035, 18.955], [4.814, 3.137, 24.183], [7.256, 10.127, 24.219], [6.108, 1.381, 23.806], [0.962, 10.124, 20.483], [3.444, 6.635, 22.707], [7.735, 3.112, 18.759], [8.69, 10.133, 22.685], [2.001, 3.13, 24.23], [3.469, 4.769, 18.623], [1.007, 6.428, 19.824], [1.759, 6.09, 16.947], [6.109, 4.883, 23.803], [10.058, 3.132, 24.161], [0.853, 4.88, 23.796], [8.749, 4.946, 18.785], [4.387, 10.532, 15.893], [8.814, 1.264, 18.683], [4.854, 1.389, 22.224], [4.854, 8.383, 22.222], [7.257, 6.633, 24.217], [1.999, 6.633, 24.223], [3.693, 10.126, 20.59], [7.573, 8.382, 22.398], [10.101, 1.386, 22.204], [8.953, 3.073, 20.493], [1.029, 3.126, 20.481], [10.101, 8.387, 22.206], [0.521, 2.448, 15.665], [8.887, 8.424, 18.673], [6.11, 8.38, 23.801], [7.684, 6.674, 18.888], [7.257, 3.134, 24.219], [0.853, 8.384, 23.794], [3.702, 6.763, 20.41], [3.442, 10.136, 22.706], [4.813, 10.136, 24.178], [8.949, 10.092, 20.548], [1.998, 10.133, 24.227], [2.351, 10.229, 19.036], [9.038, 6.681, 20.567], [5.076, 1.46, 20.09], [6.223, 10.221, 20.226], [10.06, 6.634, 24.16], [4.813, 6.634, 24.182], [3.669, 1.407, 18.616], [5.044, 8.4, 20.139], [1.31, 8.551, 18.551], [2.58, 6.876, 18.499], [3.207, 8.369, 15.794], [10.309, 4.812, 20.066], [8.69, 3.134, 22.686], [10.261, 1.33, 20.119], [2.325, 1.385, 22.411], [10.101, 4.881, 22.208], [6.201, 3.175, 20.232], [2.328, 8.386, 22.413], [4.851, 4.888, 22.223], [1.155, 1.31, 18.587], [10.057, 10.139, 24.16], [7.572, 1.382, 22.408], [5.813, 8.074, 15.088], [7.644, 10.094, 18.792], [1.387, -0.097, 13.95], [0.852, 7.797, 14.413], [8.234, 6.419, 15.323], [6.853, 1.472, 15.277], [6.288, 8.354, 18.528], [9.956, 3.369, 13.304], [4.064, 5.699, 14.824], [9.59, 5.424, 15.876], [6.653, 6.435, 12.736], [10.132, 3.784, 16.577], [5.023, 7.984, 10.907], [10.744, 1.638, 13.88], [3.693, 7.984, 13.123], [5.544, 1.446, 16.476], [5.357, 6.766, 13.948], [8.517, 3.148, 16.883], [7.649, 6.892, 16.876], [10.023, 8.54, 12.096], [2.244, 6.59, 15.142], [0.79, 5.232, 11.853], [5.192, 5.012, 16.524], [3.837, 8.804, 18.402], [3.325, 9.78, 14.3], [6.316, 1.483, 18.282], [6.548, 5.434, 15.08], [3.783, 0.604, 12.624], [0.613, 3.995, 18.185], [4.578, 6.783, 17.266], [9.296, 0.237, 14.142], [5.117, 8.569, 16.839], [2.701, 1.624, 11.075], [10.252, 8.994, 13.798], [8.593, 8.346, 14.643], [6.252, 4.801, 18.27], [6.806, 9.816, 16.748], [7.427, 10.054, 14.821]]}, "run_times": ["melt and quench of 2 cells with the learned potential PET-MAD, 64 runs (180 atoms): 2,502 to 6,397 s each on 4 vCPUs (AMD EPYC, Intel Xeon).", "r²SCAN relaxation, 127 runs (180 atoms): 124 to 801 s each on 16 vCPUs (AMD EPYC, Intel Xeon).", "HSE06 single point, 4 runs (180 atoms): 538 to 1,555 s each on 16 vCPUs (AMD EPYC, Intel Xeon)."]}